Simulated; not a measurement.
{"formula": "Zr2Se", "space_group": "Pnnm", "property": "pair of antisites", "of": {"defect": "Se and Zr on each other's sites", "ends_as": "another defect, in which an exchanged atom lies far from the site that it was given", "charge": 0}, "method": {"name": "r²SCAN supercell, relaxed in a fixed cell", "program": "dft", "known_error": "It wasn't checked against measurement; in seven tests a larger cell changed it by up to 0.34 eV, and may change it by more where the two atoms aren't neighbours or leave their sites."}, "notes": ["Two nearby atoms of unlike elements, from among Se and Zr, were exchanged in a supercell of 108 atoms that repeats every 10.9 Å, and all atoms were relaxed in the fixed cell.", "An element's sites are numbered in the order in which the structure lists them."], "caution": "The crystal's structure or ground state is in some doubt; see the notes after the results.", "values": {"energy_to_exchange_two_nearby_atoms_eV": 2.44}, "structure": {"cell": {"a": 12.695, "b": 15.857, "c": 3.624}, "sites": [["Zr", "4g", 0.0322, 0.1105, 0], ["Zr", "4g", 0.0843, 0.5805, 0], ["Zr", "4g", 0.3002, 0.7038, 0], ["Zr", "4g", 0.3509, 0.4767, 0], ["Zr", "4g", 0.378, 0.9236, 0], ["Zr", "4g", 0.4213, 0.247, 0], ["Se", "4g", 0.078, 0.293, 0], ["Se", "4g", 0.1833, 0.8491, 0], ["Se", "4g", 0.2534, 0.0801, 0]], "relaxed_in": "r²SCAN", "starting_structure": "a measured one from the Crystallography Open Database"}, "ground_state": {"method": "r²SCAN", "program": "dft", "energy_above_hull_meV_per_atom": 0, "magnetic_order": "none"}, "notes_on_the_results": {"notes": ["The cheapest pair is Se3–Zr4 (2.78 Å), whose exchange takes 2.44 eV.", "The exchanged Se ends 1.4 Å from the site that it was given, so the energy is that of what the swap turns into, and not of a plain pair of antisites. The distances that shorten by 0.4 Å or more, to under 3.6 Å, are 4 Se–Zr from 3.20 to 2.65 Å, 1 Se–Zr from 3.86 to 2.67 Å, 1 Se–Zr from 3.62 to 2.97 Å and 1 Se–Zr from 3.77 to 3.13 Å. Besides, 1 Se and 1 Zr move by 1.0 to 1.4 Å.", "A learned potential (PET-OMat) gave DFT its first guesses, and found no other low minimum by pushing the atoms around this pair, leaving aside any in which it goes back. Also relaxed: Se3–Zr2 (2.74 Å), 0.10 eV higher; Se1–Zr5 (2.81 Å), 0.27 eV higher; Se2–Zr4 (2.75 Å), 0.34 eV higher; Se2–Zr5 (2.74 Å), 0.73 eV higher; Se1–Zr4 (4.53 Å), 0.93 eV higher; Se3–Zr5 (2.94 Å), 0.98 eV higher; Se2–Zr5 (4.54 Å), 2.06 eV higher. Part of that comparison is only on the relaxation's coarser k-points. Further pairs were relaxed only with that potential, which puts Se1–Zr2 (2.88 Å), Se3–Zr1 (2.85 Å), Se1–Zr6 (2.77 Å) and 9 more higher, though it can misrank them. The relaxation kept any symmetry that the pair has, which may be all that stops its atoms from going back.", "The remaining notes are on the crystal's structure and ground state.", "Learned potentials relaxed some other structures of this formula and put them higher, and DFT didn't calculate them, so one may still be lower."]}, "run_times": {"this_property": ["The learned potential PET-OMat, relaxations of a supercell with an antisite pair, 2 runs (108 atoms): 54 s (1 defect position) and 67 s (19 defect positions) on 16 vCPUs.", "r²SCAN relaxation in a fixed cell, 11 runs (108 atoms, 8 k-points): from 2.2 min (5 steps) to 9.9 min (9 steps) on 16 vCPUs (AMD EPYC), summing to 50 min.", "r²SCAN single point, 19 runs: from 2.2 min (36 atoms, 216 k-points) to 29 min (108 atoms, 8 k-points, spin-polarised) on 16 vCPUs (AMD EPYC), summing to 2.7 h.", "r²SCAN single point (36 atoms, 24 k-points): 59 s on 4 vCPUs (AMD EPYC).", "Together these used 58 vCPU-hours.", "Its runs, timed or not, include those on the perfect crystal."]}}